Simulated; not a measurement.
{"formula": "ZnCm6Si2S14", "space_group": "P3", "property": "refractive index and optical absorption", "method": {"name": "r²SCAN by independent particles, moved to HSE06's gap, without excitons, local fields, phonons or spin–orbit coupling", "program": "dft", "known_error": "We have no test on magnets, and in our tests on 54 other crystals with direct gaps over 1.2 eV, it missed the refractive index measured below the gap by 3% on average."}, "notes": ["In a magnet one shift for all transitions is crude, and those within an ion's own shell, which colour many such crystals, are missing. If p, d or f levels of Cm form a band edge, spin–orbit coupling mixes them, which can brighten a weak or forbidden transition, though not one that parity forbids, and can shrink the spread between polarisations. r²SCAN misplaces the f levels of Cm, so the transitions from or to them are unreliable.", "Spin–orbit coupling, which is left out, narrows the band gap by an estimated 0.12 eV, and may move the onsets by as much.", "The onsets share the error of HSE06's gap. We have no test on such magnets, and in our tests on four magnetic dioxides of actinides HSE06 missed the measured gap by 0.3 eV on average.", "Coordinates of k are in the reciprocal axes of the conventional cell.", "The remaining notes are on the crystal's structure and ground state.", "Nearly all the compounds of Cm from which the hull is built are copies of like elements' compounds, so a missing competing phase is likelier than usual.", "The gap in r²SCAN is typically 20 to 30% too narrow, by our tests.", "With spin–orbit coupling a gap in r²SCAN is usually too narrow, so it needn't be nearer the real one than the gap without.", "r²SCAN can choose the wrong magnetic order, or give one to a crystal that really has none."], "caution": "The crystal's structure or ground state is in some doubt; see the notes after the results.", "structure": {"cell": {"a": 10.046, "c": 5.705}, "sites": [["Zn", "1a", 0, 0, 0.0002], ["Cm", "3d", 0.126, 0.356, 0.2449], ["Cm", "3d", 0.3574, 0.2302, 0.7409], ["Si", "1b", "1/3", "2/3", 0.6602], ["Si", "1c", "2/3", "1/3", 0.1524], ["S", "1b", "1/3", "2/3", 0.027], ["S", "1c", "2/3", "1/3", 0.52], ["S", "3d", 0.0887, 0.2458, 0.7759], ["S", "3d", 0.11, 0.5866, 0.515], ["S", "3d", 0.2472, 0.1603, 0.2553], ["S", "3d", 0.5235, 0.1098, 0.0089]], "relaxed_in": "r²SCAN", "starting_structure": "a guess, made by putting other elements into another crystal's structure, with its cell estimated from like compounds, by learned potentials and a fit to DFT's volumes"}, "values": {"refractive_index_at_long_wavelengths": 2.6, "electronic_permittivity": 6.77, "refractive_index_at_589_nm": 2.76, "refractive_index_at_589_nm_by_polarisation": {"across c": 2.77, "along c": 2.75}, "birefringence_at_long_wavelengths": 0.015, "birefringence_at_589_nm": 0.02, "abbe_number": 13, "onset_of_direct_absorption_at_1_per_μm_eV": 3.13, "onset_above_band_gap_eV": 0.16, "onset_of_direct_absorption_at_10_per_μm_eV": 3.46, "direct_absorption_at_589_nm_per_μm": 0, "efficiency_of_an_ideal_solar_cell_0.5_μm_thick_by_direct_absorption_percent": 3.2}, "ground_state": {"method": "r²SCAN", "program": "dft", "energy_above_hull_meV_per_atom": 0, "magnetic_order": "ferrimagnetic", "kind_of_order_is_decided_in_this_method": false}, "notes_on_the_results": {"notes": ["Every transition is moved up by 0.62 eV, which makes the least direct gap 3.05 eV, as in HSE06. The band gap in HSE06 is 2.97 eV, and without a phonon or the flip of a spin nothing is absorbed between the two.", "The transition across r²SCAN's least direct gap, at a point near k = (0.32, 0.32, 0.03), is weak: its Kane energy 2|p|²/m is 0.07 eV, as a mean over polarisations (0.10 across c and 0.00 along c). The first transition at that point whose mean Kane energy is 1 eV or more lies 0.69 eV higher.", "Some polarisation reaches 1 per μm at 3.08 eV, and at 3.19 eV all of them do, a spread of 0.11 eV. By axis, it is first reached at 3.08 eV across c and 3.19 eV along c.", "Up to 10 eV, the mean ε₂, smoothed by 0.1 eV, has a peak of 10 at 6.3 eV.", "Sunlight (AM1.5G) offers 2.0 mA/cm² above the band gap of 2.97 eV, of which a film 500 nm thick on a mirror, with no reflection at its front, absorbs 1.3 by direct transitions. With only the radiative loss of a perfect absorber with that gap, a film's efficiency would be 3.2%.", "The remaining notes are on the crystal's structure and ground state.", "The magnetic order is undecided, since the lowest states are too close to rank with confidence. Its opposed Cm moments are equal, as in an antiferromagnet, and it counts as ferrimagnetic only because no symmetry relates their sites."]}, "run_times": {"this_property": ["HSE06 single point with band energies (23 atoms, 16 k-points, bands at 2 k-points, spin-polarised): 7.2 min on 16 vCPUs (Intel Xeon).", "r²SCAN single point with independent-particle optics, 2 runs (23 atoms, 112 k-points, spin-polarised): 52 s (1 k-point for the optics, 110 empty bands) and 43 min (166 empty bands, k·p interpolation between the k-points) on 16 vCPUs.", "Together these used 14 vCPU-hours."]}}